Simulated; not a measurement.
{"material": "amorphous SiO₂/largely crystalline HfO₂ with an oxide layer of 50% Ta and 50% Y, at 3.6×10¹⁴ cations/cm²", "family": "thinner and thicker dipole layers between amorphous silica and largely crystalline hafnia", "design": {"dopant": "Y", "codopant": "Ta", "share": 50, "cations": 4}, "added_cations_1e14_per_cm2": {"Ta": 1.81, "Y": 1.81}, "method": "Learned potentials made this structure. NEP89 quenched the two films, and PET-MAD relaxed them, and then, with every mass set to 25 u, melted the middle of the stack at 5000 K, held it at 3200 K for 4.5 ps, cooled it to 1400 K in 9 ps and then to 100 K, and relaxed it. r²SCAN at 500 eV (PAW, Γ point, dipole correction) then relaxed it for up to 12 steps, towards 0.12 eV/Å. Atoms tagged 0 stayed where the potentials put them, and those tagged 2 moved as one body. The undoped stacks' and crystalline oxides' values were calculated beforehand in the DFT code, with the same PAW files. A threshold shift is the vacuum step of a blank, which is the same stack with a layer of HfO₂, less this stack's. The blank's layer has as many cations as this one. What HSE06 adds to the blank is taken from a blank with eight. No cell was tested for whether bonds still join the silica to the hafnia.", "check_against_measurements": "At this dose the method failed its check. With La, Al and Y, mean shifts from the blank were 0.165 V off, where predicting no shift gives 0.166, though the three came out in the measured order. From the stack with no layer, which wasn't the check's zero, they were 0.05 V off. The measured values were interpolated or scaled from other doses, and the other elements and quantities are unchecked at this one. Measured with Ta alone, in other stacks: about +0.1 V from a cap of unknown dose (Sato et al., VLSI Symposium 2008). Measured with Y alone, in other stacks: −0.14 V for 0.1 nm of its oxide, and −0.22 V for 0.7 nm (Zheng et al., IEEE Transactions on Electron Devices, 2022).", "limits": "There is no silicon channel, gate metal or fixed charge, and the layer was put at the interface by hand. The potentials have no explicit long-range electrostatics. PET-MAD's energies favour large dipoles more than r²SCAN's do, so it probably exaggerates differences between layers. The slab's free faces can set its gap. The melt's height is fixed by an assumed volume for each oxide, which the added thickness mostly repeats.", "note": "This is one small glass. Its step scatters from glass to glass by 0.6 to 1.2 V, depending on the layer, so only the mean of many is a prediction. A state's shares are as the DFT code divides it among the atoms, and another division would give other shares.", "zero_of_the_shifts": "The blank only adds HfO₂ to HfO₂, which should shift nothing, yet its vacuum step lies 0.21 ± 0.05 V from that of the stack with no layer, for an unknown cause. So the zero of these shifts is unsure by about that much, and those from the blank were mostly more negative than the measured ones. This layer's mean shift is negative from the blank and positive from the stack with no layer, so the calculation doesn't show which way it moves a threshold.", "threshold_shift_of_all_cells_V": {"mean": -0.13, "standard_error": 0.082, "cells": 127, "mean_from_the_stack_with_no_layer": 0.084}, "r2SCAN": {"vacuum_step_hafnia_less_silica_eV": -2.633, "slab_gap_eV": 3.38, "highest_filled_state_shares": {"O": 0.95, "Si": 0.04, "Hf": 0.0, "Ta": 0.0, "Y": 0.01}, "lowest_empty_state_shares": {"O": 0.34, "Si": 0.01, "Hf": 0.1, "Ta": 0.55, "Y": 0.0}, "threshold_shift_V": 1.222, "largest_force_left_eV_per_angstrom": 0.074, "dopants": {"Ta": {"effective_coordination_number": 5.18, "oxygen_bond_angstrom": 1.958, "share_of_its_oxygens_on_Si": 0.36, "share_of_its_oxygens_on_Hf": 0.64}, "Y": {"effective_coordination_number": 4.91, "oxygen_bond_angstrom": 2.225, "share_of_its_oxygens_on_Si": 0.7, "share_of_its_oxygens_on_Hf": 0.3}}, "Si_O_Si_bridges": 39, "oxygens_on_one_Si": 18, "O_O_bonds": 0}, "structure_from_the_learned_potentials": {"cell_angstrom": [10.5, 10.5, 28.0], "elements": "O Si O Si O O Si Si O Si O Si O O O O Si O O O O Si Si O O O Si O O O O O Si O O O O Si O O O O Si O O Si Si Si O O O Si O O Si O O O O O O Si Si O O O O O Si Si Si Si O Hf O O Hf O O O Hf Hf O O O Hf O Hf O Hf O O Hf O O O O Hf O O O O O Hf Hf O O Hf Hf O O Hf Hf O Hf O O Hf O O O O O O O O Hf O Hf O Hf O O O O O O Hf O O O Hf Hf Hf O O O Ta O O O Ta Y Y O O", "tags": "001110000111110001010111100110010101011101101011111100110110000000000011112222222112121111212222121111112121222222222121111222211122121211112111111111111111", "positions_angstrom": [[10.264, 2.8, 5.395], [2.263, 7.018, 6.94], [9.601, 3.283, 17.559], [4.718, 0.302, 12.646], [3.845, 6.484, 10.797], [3.798, 2.827, 8.184], [10.419, 5.594, 7.435], [8.931, 3.667, 5.904], [3.517, 6.931, 5.936], [0.522, 3.708, 18.247], [4.208, 1.238, 9.907], [3.618, 2.735, 9.754], [7.768, 2.868, 12.107], [5.573, 10.337, 11.281], [2.628, 7.058, 8.52], [5.298, 7.05, 7.76], [6.586, 6.3, 8.352], [5.338, 9.685, 13.653], [7.691, 7.498, 8.418], [9.132, 6.182, 10.426], [1.378, 5.684, 6.756], [9.824, 0.042, 12.373], [4.22, 3.027, 14.172], [9.22, 2.426, 9.894], [0.524, 0.002, 11.166], [4.754, 1.205, 6.243], [3.985, 2.627, 6.58], [6.857, 1.541, 9.824], [10.27, 1.4, 13.164], [5.816, 10.239, 8.214], [1.142, 0.468, 6.025], [3.553, 3.005, 15.684], [9.658, 3.0, 8.465], [2.849, 3.59, 13.428], [2.437, 2.69, 6.032], [5.903, 5.458, 12.204], [10.167, 6.987, 8.212], [5.82, 8.717, 14.816], [4.516, 3.885, 10.515], [3.137, 0.402, 12.494], [7.506, 3.908, 5.118], [1.833, 8.381, 10.493], [5.629, 0.5, 9.756], [3.308, 9.922, 7.335], [9.792, 9.245, 13.35], [5.055, 7.336, 6.173], [0.687, 9.403, 9.942], [9.08, 7.38, 9.316], [6.232, 5.745, 9.795], [8.479, 0.4, 11.545], [9.668, 8.761, 9.913], [5.046, 5.374, 10.809], [1.452, 8.335, 6.431], [1.031, 9.946, 8.432], [2.433, 6.92, 10.094], [2.147, 2.774, 10.311], [5.306, 8.948, 5.949], [1.362, 5.748, 10.356], [0.368, 3.644, 15.097], [5.923, 6.235, 5.308], [10.247, 4.506, 8.617], [1.723, 9.815, 7.01], [6.281, 4.722, 5.879], [6.855, 5.044, 7.368], [4.933, 3.802, 5.951], [8.547, 2.899, 7.287], [9.44, 5.187, 6.214], [0.447, 2.175, 7.88], [0.943, 2.064, 6.31], [4.836, 10.209, 6.908], [10.497, 5.634, 11.232], [8.038, 1.857, 10.898], [7.607, 2.652, 18.776], [7.765, 9.524, 17.31], [0.582, 6.399, 22.819], [0.576, 8.841, 22.881], [9.331, 2.453, 22.458], [2.327, 6.448, 20.86], [4.077, 6.398, 22.817], [2.328, 1.201, 20.876], [2.327, 7.694, 22.449], [2.336, 1.498, 18.822], [8.483, 5.889, 13.697], [9.328, 9.173, 21.067], [5.828, 10.462, 17.385], [5.83, 2.453, 22.458], [2.253, 0.23, 17.251], [5.869, 1.467, 18.713], [9.45, 8.254, 17.105], [2.398, 6.668, 18.526], [5.825, 6.452, 20.86], [0.568, 7.704, 18.956], [0.58, 5.036, 21.342], [2.328, 3.919, 21.061], [7.579, 8.841, 22.882], [0.579, 3.598, 22.877], [4.006, 0.1, 19.239], [9.328, 7.697, 22.451], [7.65, 0.129, 19.203], [4.085, 2.564, 18.845], [7.572, 5.324, 19.208], [4.206, 7.815, 18.691], [1.933, 3.247, 17.602], [9.201, 6.767, 18.605], [4.078, 10.288, 21.358], [2.222, 8.218, 17.198], [9.331, 6.449, 20.864], [9.27, 1.508, 18.831], [7.58, 10.289, 21.361], [5.83, 3.924, 21.063], [7.58, 1.156, 22.835], [2.329, 2.451, 22.459], [0.578, 10.288, 21.359], [9.332, 3.919, 21.059], [7.582, 5.035, 21.34], [0.582, 1.154, 22.835], [4.077, 8.839, 22.879], [0.59, 9.32, 17.666], [4.08, 1.153, 22.834], [7.632, 4.044, 15.331], [8.778, 5.666, 17.046], [7.363, 7.883, 18.519], [5.217, 4.288, 14.408], [5.83, 9.177, 21.071], [7.582, 3.598, 22.873], [5.829, 1.205, 20.876], [5.828, 7.695, 22.449], [9.413, 0.279, 17.234], [5.825, 6.558, 18.801], [4.999, 1.797, 13.452], [4.078, 5.035, 21.342], [2.327, 9.174, 21.068], [0.949, 6.42, 14.835], [9.329, 1.2, 20.878], [0.559, 5.197, 18.929], [7.577, 6.401, 22.813], [0.529, 2.544, 19.409], [9.956, 7.298, 13.92], [0.584, 0.033, 19.258], [4.652, 8.594, 15.896], [4.078, 3.596, 22.875], [1.892, 4.674, 15.075], [3.906, 9.448, 17.473], [4.179, 3.974, 17.382], [5.921, 2.885, 17.154], [7.256, 9.106, 15.45], [2.773, 5.509, 16.857], [6.611, 5.464, 13.91], [6.041, 7.132, 14.371], [5.903, 5.344, 17.199], [4.056, 5.292, 19.159], [7.61, 4.142, 17.244], [1.706, 1.969, 12.16], [9.246, 3.376, 13.628], [0.203, 6.878, 12.265], [10.436, 4.248, 12.032]]}, "structure_after_r2SCAN": {"cell_angstrom": [10.5, 10.5, 28.0], "elements": "O Si O Si O O Si Si O Si O Si O O O O Si O O O O Si Si O O O Si O O O O O Si O O O O Si O O O O Si O O Si Si Si O O O Si O O Si O O O O O O Si Si O O O O O Si Si Si Si O Hf O O Hf O O O Hf Hf O O O Hf O Hf O Hf O O Hf O O O O Hf O O O O O Hf Hf O O Hf Hf O O Hf Hf O Hf O O Hf O O O O O O O O Hf O Hf O Hf O O O O O O Hf O O O Hf Hf Hf O O O Ta O O O Ta Y Y O O", "tags": "001110000111110001010111100110010101011101101011111100110110000000000011112222222112121111212222121111112121222222222121111222211122121211112111111111111111", "positions_angstrom": [[10.264, 2.8, 5.395], [2.263, 7.018, 6.94], [9.356, 3.054, 17.391], [4.555, 0.222, 12.531], [3.816, 6.491, 10.798], [3.798, 2.827, 8.184], [10.419, 5.594, 7.435], [8.931, 3.667, 5.904], [3.517, 6.931, 5.936], [0.285, 3.492, 18.066], [4.152, 1.231, 9.905], [3.561, 2.727, 9.734], [7.718, 2.911, 12.088], [5.493, 10.27, 11.222], [2.628, 7.058, 8.52], [5.298, 7.05, 7.76], [6.586, 6.3, 8.352], [5.043, 9.535, 13.542], [7.691, 7.498, 8.418], [9.086, 6.131, 10.383], [1.378, 5.684, 6.756], [9.708, 0.042, 12.339], [4.061, 2.922, 14.047], [9.183, 2.428, 9.889], [0.42, -0.003, 11.146], [4.754, 1.205, 6.243], [3.985, 2.627, 6.58], [6.763, 1.592, 9.836], [10.167, 1.386, 13.15], [5.816, 10.239, 8.214], [1.142, 0.468, 6.025], [3.349, 2.84, 15.527], [9.658, 3.0, 8.465], [2.741, 3.551, 13.27], [2.437, 2.69, 6.032], [5.845, 5.373, 12.151], [10.167, 6.987, 8.212], [5.57, 8.568, 14.68], [4.444, 3.877, 10.503], [2.984, 0.377, 12.358], [7.506, 3.908, 5.118], [1.8, 8.39, 10.499], [5.578, 0.5, 9.733], [3.308, 9.922, 7.335], [9.617, 9.246, 13.309], [5.055, 7.336, 6.173], [0.649, 9.397, 9.929], [9.068, 7.36, 9.304], [6.199, 5.736, 9.782], [8.373, 0.425, 11.512], [9.641, 8.74, 9.91], [4.99, 5.359, 10.758], [1.452, 8.335, 6.431], [1.031, 9.946, 8.432], [2.405, 6.935, 10.09], [2.071, 2.783, 10.232], [5.306, 8.948, 5.949], [1.333, 5.77, 10.388], [0.3, 3.713, 15.095], [5.923, 6.235, 5.308], [10.247, 4.506, 8.617], [1.723, 9.815, 7.01], [6.281, 4.722, 5.879], [6.855, 5.044, 7.368], [4.933, 3.802, 5.951], [8.547, 2.899, 7.287], [9.44, 5.187, 6.214], [0.447, 2.175, 7.88], [0.943, 2.064, 6.31], [4.836, 10.209, 6.908], [10.444, 5.632, 11.218], [7.97, 1.895, 10.875], [7.36, 2.446, 18.644], [7.497, 9.325, 17.166], [0.3, 6.183, 22.669], [0.295, 8.625, 22.73], [9.05, 2.237, 22.308], [2.046, 6.232, 20.71], [3.795, 6.182, 22.667], [2.047, 0.985, 20.726], [2.046, 7.478, 22.299], [2.076, 1.282, 18.679], [8.362, 5.793, 13.71], [9.046, 8.957, 20.917], [5.555, 10.252, 17.259], [5.549, 2.237, 22.308], [1.991, 0.017, 17.114], [5.61, 1.255, 18.569], [9.177, 8.049, 16.949], [2.131, 6.457, 18.386], [5.543, 6.236, 20.71], [0.291, 7.504, 18.816], [0.299, 4.82, 21.192], [2.047, 3.703, 20.911], [7.298, 8.625, 22.732], [0.297, 3.382, 22.727], [3.73, -0.124, 19.1], [9.047, 7.481, 22.301], [7.387, -0.081, 19.058], [3.839, 2.334, 18.717], [7.29, 5.11, 19.073], [3.942, 7.601, 18.55], [1.74, 3.035, 17.523], [8.922, 6.567, 18.456], [3.797, 10.072, 21.208], [1.963, 8.003, 17.077], [9.05, 6.233, 20.713], [9.024, 1.296, 18.677], [7.298, 10.073, 21.211], [5.548, 3.708, 20.913], [7.298, 0.94, 22.685], [2.047, 2.235, 22.308], [0.297, 10.072, 21.209], [9.051, 3.703, 20.909], [7.3, 4.819, 21.19], [0.3, 0.938, 22.685], [3.795, 8.623, 22.729], [0.326, 9.106, 17.518], [3.798, 0.937, 22.684], [7.444, 3.826, 15.237], [8.518, 5.457, 16.93], [7.08, 7.669, 18.356], [5.053, 4.179, 14.332], [5.548, 8.961, 20.921], [7.301, 3.382, 22.723], [5.548, 0.989, 20.726], [5.546, 7.479, 22.299], [9.136, 0.076, 17.082], [5.549, 6.341, 18.649], [4.87, 1.693, 13.358], [3.797, 4.819, 21.192], [2.046, 8.958, 20.918], [0.789, 6.493, 14.755], [9.048, 0.984, 20.727], [0.305, 4.979, 18.758], [7.295, 6.185, 22.663], [0.259, 2.341, 19.252], [9.754, 7.296, 13.863], [0.301, -0.178, 19.109], [4.413, 8.379, 15.768], [3.796, 3.38, 22.724], [1.777, 4.764, 14.843], [3.64, 9.229, 17.334], [3.908, 3.746, 17.242], [5.667, 2.671, 17.028], [7.001, 9.004, 15.294], [2.56, 5.338, 16.696], [6.483, 5.329, 13.857], [5.858, 6.995, 14.264], [5.654, 5.132, 17.054], [3.784, 5.079, 19.017], [7.353, 3.918, 17.132], [1.56, 1.96, 12.043], [9.174, 3.355, 13.632], [0.047, 6.906, 12.228], [10.421, 4.262, 12.064]]}, "run_times": ["melt and quench of 2 cells with the learned potential PET-MAD, 64 runs (156 atoms): 2,221 to 5,518 s each on 4 vCPUs (AMD EPYC, Intel Xeon).", "r²SCAN relaxation, 127 runs (156 atoms): 96 to 543 s each on 16 vCPUs (AMD EPYC, Intel Xeon).", "HSE06 single point, 4 runs (156 atoms): 345 to 803 s each on 16 vCPUs (AMD EPYC, Intel Xeon)."]}